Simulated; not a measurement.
{"material": "amorphous Sb₁₆Se₄₉S₃₀Te₅", "family": "selector and phase-change alloys", "design": {"base": "Se", "second": "Sb", "second_percent": 16, "third": "S", "third_percent": 30, "fourth": "Te", "fourth_percent": 5}, "nominal_atomic_percent": {"S": 30.0, "Sb": 16.0, "Se": 49.0, "Te": 5.0}, "method": "One cell of this glass. A learned potential (a NEP) made a melt of about 100 atoms at 1400 K. The DFT code then cooled it on r²SCAN+rVV10's own forces, from 1200 to 300 K at 14 K/ps under 0.3 GPa, at Γ, with large-core PAW datasets, a cutoff of 300 eV, a smearing of 0.15 eV, steps of 7 fs and a loose convergence of the electrons. It then relaxed the atoms and the volume at 0 K, with its usual datasets. One cell's values scatter about the glass's. The load was chosen to bring six trial glasses near their measured densities when a learned potential cooled them. So fast a quench leaves more disorder than a real glass has, and the composition may really crystallise or unmix. The DFT code calculated the cells in r²SCAN+rVV10 at Γ, without spin. A cell counts as relaxed if no force is over 0.15 eV/Å. A learned potential proposes how the ions follow a strain or a field, and directions in which it slides are pinned. That can leave one cell's modulus a fifth too high. The moduli are Voigt's averages, an upper bound. Neighbours are counted within 0.4 Å of the sum of their covalent radii but not across four-membered rings, and their means are over the atoms. The mean bond length averages each kind of bond's median. The formation energy is from the elements' crystals, in the same build and at the same cutoff but on their own k-meshes, with no correction. The electrons' responses are plain r²SCAN's. ε∞ and the Born charges are by perturbation theory, on a shifted 2×2×2 mesh. The spectrum is the DFT code's, of independent electrons on a 2×2×2 mesh, with the empty bands raised by HSE06's shift. Tauc's line is fitted where α is 100,000 to 400,000 per cm. The index is at 1550 nm, from that spectrum alone. The index leaves out the defects' absorption, below the Tauc gap or under 0.25 eV in r²SCAN. From that cut up to the foot of the range of Tauc's fit, or to 0.2 eV above the cut if that is higher, ε₂ is capped by a curve of Tauc's form, (1 − cut/E)², which is scaled to meet the spectrum there, so that ε₂ falls to zero with no step. That shape is a choice. The cut, and the share of ε₂ that the cap keeps, are the whole glass's. A nearly gapless cell's index can be a fifth from the others'. In plain r²SCAN this cell's gap is 1.31 eV at Γ, but 1.25 eV on the spectrum's mesh, so a gap at Γ overstates its band gap.", "check_against_measurements": "None of these values has been checked against measurements.", "atoms_in_the_cell": {"S": 30, "Sb": 16, "Se": 49, "Te": 5}, "density_g_per_cm3": 4.042, "youngs_modulus_gpa": null, "mean_coordination": 2.22, "mean_bond_length_angstrom": 2.426, "formation_energy_ev_per_atom": -0.004, "static_dielectric_constant": 11.467, "refractive_index": 2.691, "tauc_gap_ev": null, "bulk_modulus_gpa": null, "shear_modulus_gpa": null, "electronic_dielectric_constant": 7.41, "hse06_gap_between_levels_at_gamma_ev": 1.809, "failures": [], "structure_relaxed_by_dft": {"cubic_cell_side_angstrom": 14.498, "positions_angstrom": {"S": [[5.402, 4.06, 13.88], [8.768, 13.788, 8.763], [4.084, 14.357, 11.568], [12.548, 11.483, 3.501], [8.029, 1.871, 4.101], [13.609, 5.602, 11.888], [8.057, 3.403, 10.02], [13.916, 5.794, 9.85], [12.84, 11.27, 9.624], [6.081, 6.694, 11.033], [13.149, 9.695, 2.76], [1.094, 4.249, 3.009], [12.762, 2.516, 7.603], [10.985, 13.199, 6.431], [5.255, 5.004, 10.29], [4.884, 10.302, 0.341], [2.617, 3.196, 11.864], [7.109, 5.591, 3.604], [10.579, 8.379, 8.626], [5.639, 10.985, 4.396], [5.059, 0.268, 4.166], [11.074, 1.992, 8.665], [1.968, 10.451, 4.962], [5.976, 11.763, 10.275], [2.673, 6.52, 5.428], [8.805, 13.194, 14.444], [10.407, 4.313, 11.857], [8.682, 8.183, 12.032], [13.159, 4.656, 0.637], [6.567, 4.915, 6.923]], "Sb": [[11.644, 5.393, 3.91], [4.487, 5.674, 7.831], [8.588, 7.243, 9.665], [1.983, 0.247, 6.573], [10.269, 4.272, 9.328], [9.881, 8.085, 1.406], [6.176, 0.08, 12.808], [13.401, 8.284, 9.894], [4.145, 9.529, 5.707], [0.147, 2.617, 9.237], [12.916, 12.005, 11.945], [11.089, 13.375, 0.808], [7.344, 13.048, 1.941], [10.427, 10.841, 8.973], [0.794, 6.628, 3.703], [8.178, 6.507, 5.717]], "Se": [[5.542, 14.436, 6.383], [13.518, 0.684, 4.951], [14.224, 10.137, 0.831], [4.688, 8.639, 13.406], [10.45, 11.828, 2.803], [0.151, 8.715, 7.645], [13.568, 1.367, 13.599], [6.664, 8.708, 8.64], [3.432, 7.01, 0.056], [4.264, 7.424, 4.158], [0.108, 13.206, 5.623], [0.959, 10.716, 12.512], [8.73, 4.627, 2.473], [4.914, 5.506, 1.011], [5.883, 2.308, 4.055], [7.414, 8.693, 2.241], [3.81, 2.598, 13.826], [7.122, 12.199, 12.108], [10.346, 7.686, 3.934], [0.846, 4.438, 0.827], [3.565, 3.25, 7.64], [3.859, 12.946, 7.003], [1.246, 0.283, 9.056], [5.26, 13.854, 0.68], [11.256, 10.996, 6.529], [10.655, 13.524, 11.819], [3.166, 5.162, 11.325], [7.079, 10.383, 0.622], [7.004, 2.378, 8.371], [11.48, 6.196, 12.184], [10.643, 1.28, 1.86], [8.83, 13.566, 6.483], [12.808, 6.635, 1.585], [3.149, 8.948, 9.888], [8.273, 1.271, 1.936], [1.633, 13.569, 0.368], [13.549, 6.166, 5.549], [9.035, 5.81, 0.48], [11.869, 9.861, 13.076], [9.637, 10.139, 12.219], [2.388, 11.471, 3.051], [1.311, 3.825, 7.226], [9.944, 4.704, 6.051], [1.969, 9.796, 1.491], [1.185, 0.433, 12.991], [13.723, 0.758, 2.605], [7.498, 9.997, 5.128], [6.827, 0.159, 9.227], [7.515, 10.582, 7.458]], "Te": [[12.17, 1.058, 11.489], [1.763, 0.777, 2.217], [1.326, 8.406, 11.689], [3.734, 11.973, 11.115], [1.675, 10.545, 8.573]]}}, "notes_on_the_results": {"why_null": "Values of tauc_gap_ev that aren't known to be sound are left out. Values of youngs_modulus_gpa, bulk_modulus_gpa and shear_modulus_gpa that aren't known to be sound are left out."}, "run_times": ["melt and quench on a learned NEP in LAMMPS, and an anneal on PET-MAD-S 1.6, of which only 4 hot melts are used here, 6 runs (100 atoms): 827 to 1,364 s each on 4 vCPUs (AMD EPYC, Intel Xeon).", "r²SCAN+rVV10 dynamics in the DFT code, for one of a quench's four stages, 16 runs (100 atoms): 258 to 450 s each on one H100.", "r²SCAN+rVV10 relaxation, 4 runs (100 atoms): 101 to 176 s each on 8 vCPUs (AMD EPYC).", "r²SCAN optical spectrum and HSE06 levels in the DFT code, 4 runs (100 atoms): 99 to 304 s each on 16 vCPUs (AMD EPYC, Intel Xeon).", "r²SCAN+rVV10 elastic constants in the DFT code, with the ions' moves proposed by the learned potential PET-MAD-S 1.6, 4 runs (100 atoms): 362 to 584 s each on 16 vCPUs (AMD EPYC, Intel Xeon).", "r²SCAN response to a field in the DFT code, 4 runs (100 atoms): 19 to 26 s each on one H100.", "r²SCAN+rVV10 force constants in the DFT code, along moves proposed by the learned potential PET-MAD-S 1.6, 4 runs (100 atoms): 187 to 525 s each on 16 vCPUs (AMD EPYC, Intel Xeon)."]}